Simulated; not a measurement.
{"formula": "NiV2O4(SeO3)2", "space_group": "P-1", "property": "effective masses", "method": {"name": "r²SCAN+U without spin–orbit coupling or phonons, as the bare bands' conductivity masses, averaged over each edge's carriers at 300 K", "program": "The DFT code and BoltzTraP2 26.3.1"}, "notes": ["A carrier's mass is the harmonic mean over directions.", "The distance to the next band is the least at one k-point, among the states within 0.1 eV of the edge.", "The moments are held in their order, which a real crystal may have lost at 300 K. Another order, even of nearly the same energy, can halve or double a heavy mass.", "These masses can depend strongly on the U, and with the same U two codes differed by a quarter in one of our tests. Real carriers in such a crystal may hop as small polarons, which are left out.", "The remaining notes are on the crystal's structure and ground state.", "In our tests on oxides of divalent Mn or Ni, the gap in r²SCAN with a U was mostly too narrow, by up to 1.8 eV.", "r²SCAN+U can choose the wrong magnetic order, or give one to a crystal that really has none."], "caution": "Some of these results are doubtful; see the notes after them.", "structure": {"cell": {"a": 4.874, "b": 6.298, "c": 6.561, "alpha": 80.39, "beta": 68.73, "gamma": 73.39}, "sites": [["Ni", "1a", 0, 0, 0], ["V", "2i", 0.2878, 0.1129, 0.3653], ["Se", "2i", 0.4057, 0.6208, 0.2468], ["O", "2i", 0.169, 0.8191, 0.4408], ["O", "2i", 0.2208, 0.1429, 0.135], ["O", "2i", 0.2177, 0.6774, 0.0697], ["O", "2i", 0.2942, 0.3933, 0.4084], ["O", "2i", 0.3357, 0.0163, 0.702]], "relaxed_in": "r²SCAN+U (U = 2.4 eV on Ni and 1 eV on V)", "starting_structure": "a calculated one from the Open Quantum Materials Database"}, "values": {"electron_mass_mₑ": 5.3, "electron_masses_by_direction_mₑ": {"at 18° from [01−1]": 3.1, "at 16° from [011]": 5.0, "at 6° from the normal to the bc plane": 30}, "electron_density_of_states_mass_mₑ": 7.6, "effective_density_of_conduction_states_at_300_K_per_cm3": 5.3e+20, "distance_to_the_next_conduction_band_of_its_spin_eV": 0.01, "hole_mass_mₑ": 2.0, "hole_masses_by_direction_mₑ": {"at 12° from b": 1.1, "at 12° from [10−1]": 2.2, "at 17° from [101]": 6.1}, "hole_density_of_states_mass_mₑ": 2.3, "effective_density_of_valence_states_at_300_K_per_cm3": 8.5e+19, "distance_to_the_next_valence_band_of_its_spin_eV": 0.16}, "ground_state": {"method": "r²SCAN+U", "program": "dft", "energy_above_hull_meV_per_atom": 0, "magnetic_order": "antiferromagnetic"}, "notes_on_the_results": {"notes": ["The magnetic cell is twice as large as the crystal's primitive cell. That folds the bands, so the next band can be the same one, brought from another wavevector."], "on_the_method": {"known_error": "We have no test on magnets or on bands as narrow as its electrons', whose masses depend strongly on the functional and the U, and whose real carriers often hop as small polarons."}}, "run_times": {"this_property": ["r²SCAN+U single point with band energies, 6 runs (30 atoms, 120 k-points, spin-polarised): from 31 s (bands at 1 k-point) to 2.4 min (bands at 303 k-points) on 16 vCPUs (AMD EPYC), summing to 10 min.", "BoltzTraP2, band interpolation and Boltzmann transport (30 atoms, 18 bands, 611 irreducible k-points): 9 s on 4 vCPUs (AMD EPYC).", "Together these used 2.7 vCPU-hours."]}}